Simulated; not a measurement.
{"material": "amorphous Si₂₁Sb₁₃Te₆₆", "nominal_atomic_percent": {"Sb": 13.0, "Si": 21.0, "Te": 66.0}, "how_its_cells_were_made": "A learned potential (a NEP) cooled 6 melts of about 100 atoms (starting temperature 1200 K) at 0.7 K/ps, under 0.3 GPa, and another, PET-MAD, annealed them. VASP, in r²SCAN+rVV10 without spin, then relaxed each glass's atoms and volume at 0 K. The melts were cooled under a load, which was chosen to bring six trial glasses near their measured densities. So fast a quench leaves more disorder than a real glass has, and the composition may really crystallise or unmix.", "cell": "Number 1 of 6. One cell's values scatter about the glass's.", "atoms_in_the_cell": {"Sb": 12, "Si": 21, "Te": 65}, "structure": {"method": "A learned potential's quench, last relaxed in r²SCAN+rVV10 by our DFT code.", "cubic_cell_side_angstrom": 15.241, "positions_angstrom": {"Sb": [[0.89, 2.91, 10.27], [8.48, 4.2, 7.0], [1.75, 8.4, 0.51], [9.23, 6.79, 3.41], [2.83, 1.05, 1.92], [14.69, 11.26, 14.89], [3.5, 9.95, 13.96], [11.69, 1.4, 13.98], [3.65, 13.8, 8.88], [14.89, 8.14, 12.01], [12.11, 4.74, 4.66], [8.29, 4.21, 14.75]], "Si": [[6.3, 4.35, 11.18], [9.21, 2.89, 10.96], [10.13, 12.97, 5.59], [14.2, 2.6, 2.34], [1.97, 12.66, 5.06], [6.5, 6.99, 5.89], [4.15, 6.1, 13.57], [1.58, 11.29, 3.19], [12.83, 6.8, 7.88], [11.53, 9.51, 10.99], [8.63, 13.85, 2.22], [11.06, 12.28, 8.68], [7.15, 11.14, 14.66], [3.22, 8.58, 5.39], [5.95, 11.75, 10.85], [1.25, 9.18, 6.52], [3.65, 0.2, 5.54], [14.83, 8.49, 5.03], [15.05, 14.77, 12.32], [9.55, 10.76, 11.54], [14.99, 6.1, 8.54]], "Te": [[13.29, 13.37, 13.57], [14.49, 10.34, 3.34], [10.75, 11.3, 3.82], [12.74, 4.31, 1.17], [8.82, 7.31, 6.65], [3.63, 9.8, 3.19], [14.88, 1.97, 12.84], [7.94, 0.54, 0.73], [7.13, 11.86, 1.88], [14.33, 5.15, 10.77], [6.0, 8.99, 15.18], [14.31, 0.43, 1.01], [9.42, 14.85, 13.83], [13.23, 2.19, 4.64], [9.84, 13.17, 10.73], [13.01, 10.87, 9.48], [10.59, 2.44, 1.18], [11.16, 7.35, 9.73], [5.66, 4.72, 6.68], [1.36, 8.07, 8.78], [0.81, 4.14, 7.41], [4.45, 13.03, 5.32], [8.41, 5.07, 9.89], [2.16, 14.05, 13.01], [3.56, 7.97, 11.97], [4.76, 1.67, 3.83], [4.21, 4.75, 9.9], [9.6, 10.74, 14.08], [0.29, 6.39, 3.83], [13.29, 13.95, 2.85], [2.88, 6.11, 4.89], [1.3, 3.47, 2.06], [12.45, 8.86, 13.25], [12.49, 8.42, 5.95], [10.26, 1.4, 9.23], [0.85, 10.74, 12.53], [7.87, 1.41, 7.81], [7.46, 9.71, 10.63], [9.3, 11.2, 7.17], [5.16, 8.85, 6.95], [14.51, 14.2, 9.93], [6.71, 6.13, 13.03], [6.44, 7.02, 3.34], [6.05, 3.95, 1.35], [9.49, 6.53, 0.53], [3.23, 0.39, 11.05], [11.93, 14.02, 7.05], [3.67, 11.05, 10.13], [11.0, 12.92, 1.5], [11.82, 4.48, 7.49], [4.16, 1.34, 7.67], [9.39, 4.0, 3.98], [1.14, 15.04, 5.01], [10.91, 3.8, 12.58], [7.0, 2.05, 11.94], [4.53, 2.06, 15.15], [0.43, 6.53, 14.13], [0.88, 11.61, 7.1], [1.71, 12.51, 0.99], [14.67, 1.42, 8.5], [8.63, 14.76, 4.58], [6.45, 13.66, 9.29], [3.69, 6.34, 0.81], [6.09, 12.88, 13.16], [3.46, 3.89, 12.53]]}}, "density": {"method": "The volume that VASP's r²SCAN+rVV10 gave after the learned potential's quench.", "known_error": "It was about 4% under the measured density in 32 chalcogenide glasses and films.", "g_per_cm3": 4.85}, "thermal_conductivity": {"method": "Calculated by the harmonic theory of Allen and Feldman, in r²SCAN+rVV10 without spin, by our plane-wave PAW DFT code. That relaxed the cell's atoms again at its volume, to 0.003 eV/Å, and found its force constants by perturbation theory, at 300 eV and Γ. They were interpolated to 4×4×4 wavevectors. The long-ranged forces of the Born charges are left out in this cell, where the filled and empty levels at that k-point, which may be a defect's, lie within 0.5 eV, and the levels there are smeared by 0.05 eV. A mode's diffusivity sums its couplings to the others by the heat flux, and we gave that sum's delta function a Gaussian's standard deviation of 0.31 meV, which is four spacings of the lower half of the modes. The modes have Bose–Einstein statistics, and the structure is frozen at every temperature. Anharmonicity, the long free paths of sound waves, any electrons' heat and a film's interfaces are left out.", "known_error": "It usually reads low, and it failed its check on changes. For about 35 chalcogenide glasses and films at room temperature, it gave a median of about 0.75 of the measured value, and 0.6 to 1.15 for eight in ten. Most bulk selenides read about 0.7, as did Ge₂Sb₂Te₅, the best-measured film, while one laboratory's films and two Te-rich glasses mostly read high. It followed the changes among bulk Ge–Ga–Se glasses, but among like tellurides it did worse than assuming none. Other temperatures are unchecked, and many such glasses soften or crystallise below 600 K.", "at_300_k_w_per_m_k": 0.112, "along_x_y_and_z_at_300_k_w_per_m_k": [0.107, 0.104, 0.126], "by_temperature_w_per_m_k": {"100 K": 0.105, "150 K": 0.109, "200 K": 0.111, "250 K": 0.112, "300 K": 0.112, "400 K": 0.113, "500 K": 0.113, "600 K": 0.114}}, "run_times": ["r²SCAN+rVV10 relaxation, perturbation theory and Allen–Feldman sums in our DFT code (98 atoms): 2,683 s on 16 vCPUs (AMD EPYC)."]}